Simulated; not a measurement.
{"formula": "Ti7SiN8", "space_group": "Fm-3m", "property": "phonon-limited electrical resistivity", "method": {"name": "Harmonic phonons and their coupling to the electrons by linear response in r²SCAN, without spin–orbit coupling, and then the Boltzmann equation, whose result our own script scales to the converged plasma energy", "program": "dft", "known_error": "In our tests it gave 0.35 to 1.6 times the measured resistivities of 37 compounds, and typically 0.85 times."}, "notes": ["The resistivity is the ordered model's. Scattering by disorder is left out, and can far outweigh the phonons', so the disordered alloy's may be many times higher.", "The mesh of phonons stands for a supercell 12 Å wide. The electrons' smearing of 0.4 eV, with which the phonons were calculated, can hide a weak charge-density wave. For the sums over the Fermi surface, the phonons and their coupling were interpolated onto a much denser mesh.", "Spin fluctuations are left out, and if they are strong here they would add to the resistivity.", "In our tests on 20 superconductors, λ in r²SCAN was typically 1.5 times the value inferred from experiment."], "caution": "Some of these results are doubtful; see the notes after them.", "values": {"resistivity_300K_microohm_cm": 35, "resistivity_rise_300K_percent_per_K": 0.42, "resistivity_77K_microohm_cm": 3.0, "resistivity_of_8nm_wire_along_best_of_three_axes_300K_microohm_cm": 41, "current_weighted_mean_free_path_300K_nm": 2.6, "drude_lifetime_300K_fs": 4.9, "electronic_thermal_conductivity_by_wiedemann_franz_300K_W_per_m_K": 21, "plasma_energy_eV": 5.4, "root_mean_square_fermi_speed_1e6_m_per_s": 0.46, "states_of_both_spins_at_fermi_level_per_eV_per_atom": 0.48, "electron_phonon_coupling_lambda": 0.8, "transport_electron_phonon_coupling": 0.98, "phonon_energy_below_which_half_of_the_transport_coupling_lies_meV": 25, "phonon_energy_below_which_half_of_the_resistivity_at_77K_lies_meV": 22}, "structure": {"cell": {"a": 8.403}, "sites": [["Ti", "4a", 0, 0, 0], ["Ti", "24d", 0, 0.25, 0.25], ["Si", "4b", 0.5, 0.5, 0.5], ["N", "8c", 0.25, 0.25, 0.25], ["N", "24e", 0.2688, 0, 0]], "relaxed_in": "r²SCAN", "starting_structure": "an ordered model of a disordered alloy, made by putting other elements into a structure from the Materials Project or the Crystallography Open Database and relaxing it with the learned potential PET-OMat"}, "ground_state": {"method": "r²SCAN", "program": "dft", "energy_above_hull_meV_per_atom": 175, "magnetic_order": "none"}, "notes_on_the_results": {"notes": ["In μΩ cm, the resistivity is 1207 times the transport coupling, λ_tr, over the square of the plasma energy in eV, times 0.86 for how fully 300 K excites the phonons, and times 0.97 for the rest: the current favours the states that scatter least, and the bands change within kT of the Fermi level. The rise with temperature and the value at 77 K are by Ziman's formula, which at 77 K lay 10 to 80% above the full Boltzmann equation in our tests.", "The mean free path is so short that a real crystal's resistivity would begin to saturate, below the value given. The wire is a square one along an edge of the cubic cell, whose walls scatter every electron diffusely. Wires in other directions may differ: in our two tests on cubic metals, they gave up to 7% more in NiAl, and about twice as much in ReO₃.", "The mean free path isn't scaled to the converged plasma energy, and its convergence with the mesh for the Fermi surface wasn't checked. With an eighth of the points on the mesh for the Fermi surface, the resistivity comes out 2% lower, and the wire's differs by 6%. The full mesh's density of states is within 3% of the converged one. The phonons' own mesh wasn't refined."]}, "run_times": {"this_property": ["r²SCAN single point, 2 runs (16 atoms): 4 s (4×4×4 k-mesh) and 14 s (9×9×9 k-mesh) on 4 vCPUs (AMD EPYC).", "r²SCAN relaxation (16 atoms, 7×7×7 k-mesh, 4 steps): 8 s on 16 vCPUs (AMD EPYC).", "r²SCAN DFPT electron–phonon coupling with its ground state, Boltzmann resistivity and Eliashberg equations (16 atoms, 6×6×6 k-mesh, 2×2×2 q-mesh, 14×14×14 fine k- and q-mesh): 58 min on 16 vCPUs (AMD EPYC).", "Together these used 15 vCPU-hours."]}}